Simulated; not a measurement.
{"formula": "Gd2Hf2O7", "space_group": "C2/m", "property": "orbital make-up of the electronic states", "method": {"name": "r²SCAN, with Löwdin's projections of the states", "program": "our DFT code", "known_error": "In our tests on 61 crystals, our DFT code and VASP agreed within 0.05 eV on a centre and 1 point on a share nine times in ten, but another choice of orbitals often changes a share by 10 to 60% of itself, and typically moves a centre by 0.1 eV, or by 0.3 for an early metal's d and 0.7 for a metal's p."}, "notes": ["Our DFT code projects the states on free atoms' orbitals, made orthogonal by Löwdin's method, and our own script averages over energy, so counts and shares are approximate.", "A shell's centre is the mean energy of the middle 80% of its filled states, over all its element's atoms, and its marks are the means around their 10% and 90% points. Its count includes its share of the bonds, so a formally empty shell has one too.", "What a shell has below the lowest energy that is counted, as in the 2s bands of N, O and F, is left out, so its count can be short.", "r²SCAN puts Gd's filled 4f states about 3 eV too high, and its empty ones too low.", "Energies are from the valence-band top, and states are counted down to −12 eV. A shell may have gaps between its marks, so its centre is a mean and needn't be a level. Weight in a distant band can pull a mark far out, and the centre too.", "The shares of the highest filled and the lowest empty state are means over any states that are degenerate with them. Those within 0.3 eV can differ, since a flatter band nearby can outweigh that state.", "The d shell of Gd is wide enough to take in part of the neighbours' states, so its weight in the filled states can be too high.", "These states are calculated without spin–orbit coupling, which would split Gd 4f and Hf 5d.", "The remaining notes are on the crystal's structure and ground state.", "The gap in r²SCAN is typically 20 to 30% too narrow, by our tests.", "r²SCAN can choose the wrong magnetic order, or give one to a crystal that really has none."], "caution": "Some of these results are doubtful; see the notes after them.", "structure": {"cell": {"a": 6.945, "b": 9.613, "c": 5.563, "beta": 100.14}, "sites": [["Gd", "4g", 0, 0.3085, 0], ["Hf", "4i", 0.2558, 0, 0.3999], ["O", "2c", 0, 0, 0.5], ["O", "4i", 0.4417, 0, 0.7254], ["O", "8j", 0.2316, 0.1703, 0.202]], "relaxed_in": "r²SCAN", "starting_structure": "a calculated one from the Alexandria database"}, "values": {"filled_shells": {"Gd 5d": {"electrons_per_atom": 1.2, "centre_eV": -2.19, "lower_mark_eV": -3.2, "upper_mark_eV": -0.8}, "Gd 4f": {"electrons_per_atom": 7.1, "centre_eV": -1.84, "lower_mark_eV": -2.3, "upper_mark_eV": -1.1}, "Hf 5d": {"electrons_per_atom": 1.8, "centre_eV": -2.39, "lower_mark_eV": -3.3, "upper_mark_eV": -1.1}, "O 2p": {"electrons_per_atom": 4.9, "centre_eV": -1.65, "lower_mark_eV": -3.1, "upper_mark_eV": -0.4}}, "shares_within_0.3_eV_of_the_valence_band_top_percent": {"O 2p": 87, "Gd 4f": 8, "Gd 5d": 1, "Hf 5d": 1, "the rest": 3}, "shares_within_0.3_eV_of_the_conduction_band_bottom_percent": {"Gd 4f": 21, "O 2p": 2, "Gd 5d": 2, "Hf 5d": 1, "the rest": 73}, "shares_of_the_highest_filled_state_percent": {"O 2p": 89, "Gd 4f": 8, "the rest": 3}, "shares_of_the_lowest_empty_state_percent": {"Gd 4f": 11, "Gd 5d": 2, "O 2p": 1, "Hf 5d": 1, "the rest": 85}}, "ground_state": {"method": "r²SCAN", "program": "our DFT code", "energy_above_hull_meV_per_atom": 117, "magnetic_order": "antiferromagnetic"}, "notes_on_the_results": {"notes": ["The rest of the states lies in shells that aren't named, such as most elements' outer s, or in no orbital, as between the atoms. At the conduction-band bottom it is so large that the named shells are a poor description. Most metals' empty p shells aren't projected on, so their neighbours' counts and shares take in part of that weight.", "The remaining notes are on the crystal's structure and ground state.", "The crystal lies 117 meV per atom above another structure of this formula, one from the Materials Project in space group Fd-3m."]}, "run_times": {"this_property": ["Our DFT code, r²SCAN single point with density of states (11 atoms, 5×5×5 k-mesh, 10×10×10 k-mesh for the density of states, spin-polarised): 92 s on 16 vCPUs (AMD EPYC)."]}}